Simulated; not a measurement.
{"formula": "V4GaAl", "space_group": "P4/mmm", "property": "relaxed structure and formation energy", "method": {"name": "r²SCAN", "program": "dft", "known_error": "On magnetic metals in our tests, it missed measured formation enthalpies by 0.08 eV per atom and volumes by 2% on average. Its competing phases and elements may have used any of our builds. Put on one zero, their energies agreed within 0.13 meV per atom in nine of ten, but about one magnetic run in fifty ended in another state."}, "notes": ["A learned potential took the relaxation's first steps, and DFT finished it. No distortion of lower symmetry was looked for, except any that an order of spins or orbitals brings, so the crystal may be unstable against one.", "In our tests the cohesive energies of 22 transition metals missed by 0.4 eV per atom on average, and a compound carries its elements' errors in proportion.", "The states at the Fermi level are averaged over about 0.1 eV.", "A label such as V1 counts that element's sites, in the structure's order.", "The formation energy is relative to bcc V, α-Ga and fcc Al.", "Our list of phases has no other structure of this formula, so none was compared."], "caution": "Some of these results are doubtful; see the notes after them.", "values": {"formation_energy_eV_per_atom": -0.237, "energy_above_hull_meV_per_atom": 65, "cohesive_energy_eV_per_atom": 4.42, "band_gap_eV": 0.0, "states_at_fermi_level_per_eV_per_atom": 1.05, "unenhanced_sommerfeld_coefficient_mJ_per_K2_per_mol_of_atoms": 2.47, "density_g_per_cm3": 5.92, "volume_Å3_per_atom": 14.04, "magnetic_order": "antiferromagnetic", "kind_of_order_is_decided_in_this_method": true, "net_moment_μB_per_formula_unit": 0.0, "dimensions_of_bonding": 3, "is_polar": false, "nearest_neighbours_Å": {"V–V": 2.54, "V–Ga": 2.68, "V–Al": 2.71}, "neighbours": {"V1": "9 V (4 at 2.54, 1 at 3.10 and 4 at 3.14 Å), 4 Al at 2.71 Å and 1 Ga at 2.73 Å", "V2": "9 V (4 at 2.54, 1 at 2.99 and 4 at 3.14 Å), 4 Ga at 2.68 Å and 1 Al at 2.78 Å", "Ga": "10 V (8 at 2.68 and 2 at 2.73 Å) and 4 Ga at 3.14 Å", "Al": "10 V (8 at 2.71 and 2 at 2.78 Å) and 4 Al at 3.14 Å"}, "lowest_mixture_of_other_formulas": [{"formula": "V3Ga", "space_group": "Fm-3m", "share_of_atoms": 0.667, "formation_energy_eV_per_atom": -0.278, "structure_is_from": "our own calculations"}, {"formula": "VAl", "space_group": "P2_1/m", "share_of_atoms": 0.333, "formation_energy_eV_per_atom": -0.351, "structure_is_from": "OQMD"}], "energy_above_that_mixture_meV_per_atom": 65}, "structure": {"cell": {"a": 3.138, "c": 8.552}, "sites": [["V", "2g", 0, 0, 0.319], ["V", "2h", 0.5, 0.5, 0.175], ["Ga", "1a", 0, 0, 0], ["Al", "1d", 0.5, 0.5, 0.5]], "relaxed_in": "r²SCAN", "before_relaxation": {"source": "a calculated one from the Open Quantum Materials Database", "space_group": "P4/mmm", "cell": {"a": 3.116, "c": 8.632}, "sites": [["V", "2g", 0, 0, 0.3152], ["V", "2h", 0.5, 0.5, 0.1815], ["Ga", "1a", 0, 0, 0], ["Al", "1d", 0.5, 0.5, 0.5]]}}, "notes_on_the_results": {"notes": ["The hull is built from a list of measured and predicted phases of these elements, in the same method. Most of those were relaxed by a learned potential and then loosely by DFT, which in a few left the potential's cell as it was. Where a further search of such a phase's structure and magnetic order ended lower and lowers the hull, that result counts.", "The relaxed crystal is itself among the listed phases, one from OQMD.", "DFT often gives a metal weak moments that the real one lacks, so this one's may not be real."]}, "run_times": {"relaxation_and_ground_state": ["The learned potential PET-OMat, first guess at the structure, which DFT may not use (6 atoms): 12 s on 4 vCPUs (AMD EPYC).", "r²SCAN single point, 25 runs: from 7 s (6 atoms, 100 k-points, spin-polarised) to 42 s (12 atoms, 294 k-points, spin-polarised, light settings) on 4 vCPUs (AMD EPYC), summing to 6.9 min.", "r²SCAN single point, 10 runs (12 atoms, spin-polarised, light settings): from 9 s (294 k-points) to 19 s (400 k-points) on 16 vCPUs (AMD EPYC), summing to 2.2 min.", "r²SCAN relaxation, 4 runs (6 atoms, 432 k-points, spin-polarised, 6 steps): 11 s each on 16 vCPUs (AMD EPYC), summing to 44 s.", "r²SCAN relaxation (6 atoms, 432 k-points, spin-polarised, 6 steps): 35 s on 4 vCPUs (AMD EPYC).", "r²SCAN single point with band energies (6 atoms, 968 k-points, bands at 247 k-points, spin-polarised): 19 s on 16 vCPUs (AMD EPYC).", "Together these used 82 vCPU-minutes."]}}